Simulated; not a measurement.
{"formula": "VRhGe", "space_group": "Pnma", "property": "electric field gradients and quadrupole couplings", "method": {"name": "r²SCAN", "program": "dft", "known_error": "In our tests on 74 crystals, none a known magnet or with a U, 83 quadrupole couplings lay typically 10% from the measured ones, but small ones can be far off, and in four salts with nearly degenerate d orbitals Fe's Mössbauer splittings were mostly 1.6 to 3 times too large."}, "notes": ["The gradients are for atoms at rest. Vzz is the tensor's principal value of largest size. A coupling is the size of eQVzz/h, for the isotope's tabulated quadrupole moment Q (Stone, IAEA, INDC(NDS)-0833, 2021).", "The gradients are those of the magnetic state, whose order, uneven filling of the orbitals or slight distortion can give a site a gradient or an asymmetry that the structure's symmetry forbids. Where it makes a site's atoms differ, the largest is given. An NQR line leaves out the hyperfine field of that order, which would split it.", "The remaining notes are on the crystal's structure and ground state.", "r²SCAN can give a metal moments that are too large, or that the real one lacks, and can choose the wrong order.", "r²SCAN's large moments on V made several metals' volumes over 5% too large in our tests."], "caution": "Some of these results are doubtful; see the notes after them.", "values": {"sites": {"V": {"Vzz_1e21_V_per_m2": 1.74, "asymmetry": 0.04, "Vzz_axis": "at 68° to its shortest bond (to Ge)", "isotope": "51V", "quadrupole_coupling_size_MHz": 2.18, "highest_NQR_line_MHz": 0.467}, "Rh": {"Vzz_1e21_V_per_m2": 0.56, "asymmetry": 0.24}, "Ge": {"Vzz_1e21_V_per_m2": 6.38, "asymmetry": 0.06, "isotope": "73Ge", "quadrupole_coupling_size_MHz": 30.3, "highest_NQR_line_MHz": 5.04}}}, "structure": {"cell": {"a": 6.022, "b": 3.979, "c": 7.308}, "sites": [["V", "4c", 0.0302, 0.25, 0.1962], ["Rh", "4c", 0.1552, 0.25, 0.5583], ["Ge", "4c", 0.2501, 0.25, 0.8824]], "relaxed_in": "r²SCAN", "starting_structure": "a calculated one from the Open Quantum Materials Database"}, "ground_state": {"method": "r²SCAN", "program": "dft", "energy_above_hull_meV_per_atom": 0, "magnetic_order": "antiferromagnetic"}, "notes_on_the_results": {"notes": ["Among the atoms of V, Vzz lies along 2 different directions.", "By Löwdin's projections, V's d orbitals hold 3.85 electrons, and dxy + dx²−y² − (dxz + dyz)/2 − dz² is +0.10, with z along the axis of Vzz. These counts move charge from anions to cations, so they compare only between sites with like neighbours, and to about 0.03 electron. A positive imbalance makes Vzz more positive, but uneven p orbitals, which aren't counted, often outweigh it.", "At Rh and Ge, a coarser mesh of k-points may change the gradient by up to a quarter, or by 0.04 × 10²¹ V/m² where it is small.", "The remaining notes are on the crystal's structure and ground state.", "Learned potentials relaxed some other structures of this formula and put them higher, and DFT didn't calculate them, so one may still be lower."]}, "run_times": {"this_property": ["r²SCAN single point with electric field gradients, 2 runs (12 atoms, spin-polarised): 52 s (480 k-points) and 2.0 min (1,092 k-points) on 16 vCPUs (AMD EPYC).", "r²SCAN single point (12 atoms, 480 k-points, spin-polarised): 70 s on 16 vCPUs (AMD EPYC).", "Together these used 65 vCPU-minutes."]}}